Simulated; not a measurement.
{"formula": "CoFeF4", "space_group": "Pnc2", "property": "effective masses", "method": {"name": "r²SCAN+U without spin–orbit coupling or phonons, as the bare bands' conductivity masses, averaged over each edge's carriers at 300 K", "program": "The DFT code and BoltzTraP2 26.3.1"}, "notes": ["A carrier's mass is the harmonic mean over directions.", "The distance to the next band is the least at one k-point, among the states within 0.1 eV of the edge.", "The moments are held in their order, which a real crystal may have lost at 300 K. Another order, even of nearly the same energy, can halve or double a heavy mass.", "Values are capped at 50 mₑ. A heavier mass is only rough, and the interpolation's noise can make it far too light.", "These masses can depend strongly on the U, and with the same U two codes differed by a quarter in one of our tests. Real carriers in such a crystal may hop as small polarons, which are left out.", "The remaining notes are on the crystal's structure and ground state.", "In our tests on five chlorides and bromides, the gap in r²SCAN with a U was up to 1.5 eV too narrow. We have tested no fluoride, whose gap may be several eV too narrow.", "r²SCAN+U can choose the wrong magnetic order, or give one to a crystal that really has none."], "caution": "Some of these results are doubtful; see the notes after them.", "values": {"electron_mass_mₑ": "over 50", "electron_masses_by_direction_mₑ": {"along b": "over 50", "along a": "over 50", "along c": "over 50"}, "electron_density_of_states_mass_mₑ": 31, "effective_density_of_conduction_states_at_300_K_per_cm3": 4.3e+21, "conduction_bottom_at": "Γ", "distance_to_the_next_conduction_band_of_its_spin_eV": 0.23, "hole_mass_mₑ": 42, "hole_masses_by_direction_mₑ": {"along a": 18, "along b": "over 50", "along c": "over 50"}, "hole_density_of_states_mass_mₑ": 26, "effective_density_of_valence_states_at_300_K_per_cm3": 3.2e+21, "valence_top_at": "Γ", "distance_to_the_next_valence_band_of_its_spin_eV": 1.12}, "structure": {"cell": {"a": 5.374, "b": 4.664, "c": 5.694}, "sites": [["Co", "2a", 0, 0, 0], ["Fe", "2b", 0.5, 0, 0.3009], ["F", "4c", 0.1635, 0.2331, 0.2651], ["F", "4c", 0.329, 0.7258, 0.5271]], "relaxed_in": "r²SCAN+U (U = 2.3 eV on Co and 2.5 eV on Fe)", "starting_structure": "a calculated one from the Alexandria database"}, "ground_state": {"method": "r²SCAN+U", "program": "dft", "energy_above_hull_meV_per_atom": 21, "magnetic_order": "antiferromagnetic"}, "notes_on_the_results": {"notes": ["Electrons, whose edge lies at Γ: 110 mₑ along b, 120 along a and 180 along c, with a harmonic mean of 130. Their density-of-states mass, with all bands and valleys, is 30.8 mₑ. At the edge's own wavevector, the next band of its spin lies 0.23 eV higher. Among the states within 0.1 eV of the edge, that vertical distance is no smaller.", "Holes, whose edge lies at Γ: 18.2 mₑ along a, 90 along b and 170 along c, with a harmonic mean of 41.6. Their density-of-states mass, with all bands and valleys, is 25.6 mₑ. At the edge's own wavevector, the next band of its spin lies 1.38 eV lower. Among the states within 0.1 eV of the edge, that vertical distance falls to about 1.12 eV.", "The remaining notes are on the crystal's structure and ground state.", "Another structure of this formula, one built by analogy with a form of NaMnF₄, in space group P2_1/c, lies 20 meV per atom below the crystal."], "on_the_method": {"known_error": "We have no test on magnets or on bands as narrow as its electrons' and holes', whose masses depend strongly on the functional and the U, and whose real carriers often hop as small polarons."}}, "run_times": {"this_property": ["r²SCAN+U single point with band energies, 5 runs (12 atoms, 256 k-points, spin-polarised): from 17 s (bands at 5 k-points) to 82 s (bands at 320 k-points) on 16 vCPUs, summing to 3.9 min.", "BoltzTraP2, band interpolation and Boltzmann transport (12 atoms, 6 bands, 167 irreducible k-points): 6 s on 4 vCPUs (Intel Xeon).", "Together these used 62 vCPU-minutes."]}}